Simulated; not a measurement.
{"material": "amorphous SiO₂/largely crystalline HfO₂ with an oxide layer of 75% B and 25% Ti", "family": "dipole layers between amorphous silica and largely crystalline hafnia", "design": {"dopant": "B", "codopant": "Ti", "share": 25}, "added_cations_1e14_per_cm2": {"B": 5.44, "Ti": 1.81}, "method": "Learned potentials made this structure. NEP89 quenched the two films, and PET-MAD relaxed them, and then, with every mass set to 25 u, melted the middle of the stack at 5000 K, held it at 3200 K for 4.5 ps, cooled it to 1400 K in 9 ps and then to 100 K, and relaxed it. r²SCAN at 500 eV (PAW, Γ point, dipole correction) then relaxed it for up to 12 steps, towards 0.12 eV/Å. Atoms tagged 0 stayed where the potentials put them, and those tagged 2 moved as one body. The undoped stacks' and crystalline oxides' values were calculated beforehand in the DFT code, with the same PAW files. A threshold shift is the vacuum step of a blank, which is the same stack with a layer of HfO₂, less this stack's.", "check_against_measurements": "This method missed its check: for six elements, differences between mean shifts were 0.32 V off, where 0.25 was allowed and predicting no change gives 0.44. That supports a large change's direction, and not its size. The other quantities are unchecked. No measured shift was compared for B. Measured with Ti alone, in other stacks: about +0.25 V for 1 nm of its oxide (Maeng et al., Applied Physics Letters 96, 082905, 2010).", "limits": "There is no silicon channel, gate metal or fixed charge, and the layer was put at the interface by hand. The potentials have no explicit long-range electrostatics. PET-MAD's energies favour large dipoles more than r²SCAN's do, so it probably exaggerates differences between layers. The slab's free faces can set its gap. The melt's height is fixed by an assumed volume for each oxide, which the added thickness mostly repeats.", "note": "This is one small glass. Its step scatters from glass to glass by 0.6 to 1.2 V, depending on the layer, so only the mean of many is a prediction. A state's shares are as the DFT code divides it among the atoms, and another division would give other shares.", "zero_of_the_shifts": "The blank only adds HfO₂ to HfO₂, which should shift nothing, yet its vacuum step lies 0.26 ± 0.05 V from that of the stack with no layer, for an unknown cause. So the zero of these shifts is unsure by about that much, and those from the blank were mostly more negative than the measured ones. This layer's mean shift is negative from the blank and positive from the stack with no layer, so the calculation doesn't show which way it moves a threshold.", "threshold_shift_of_all_cells_V": {"mean": -0.088, "standard_error": 0.072, "cells": 128, "mean_from_the_stack_with_no_layer": 0.177}, "r2SCAN": {"vacuum_step_hafnia_less_silica_eV": -2.247, "slab_gap_eV": 3.879, "highest_filled_state_shares": {"O": 0.96, "Si": 0.02, "Hf": 0.01, "Ti": 0.01, "B": 0.01}, "lowest_empty_state_shares": {"O": 0.18, "Si": 0.0, "Hf": 0.01, "Ti": 0.8, "B": 0.01}, "threshold_shift_V": 0.676, "largest_force_left_eV_per_angstrom": 0.049, "dopants": {"B": {"effective_coordination_number": 2.92, "oxygen_bond_angstrom": 1.36, "share_of_its_oxygens_on_Si": 0.29, "share_of_its_oxygens_on_Hf": 0.5}, "Ti": {"effective_coordination_number": 3.83, "oxygen_bond_angstrom": 1.838, "share_of_its_oxygens_on_Si": 0.14, "share_of_its_oxygens_on_Hf": 0.57}}, "Si_O_Si_bridges": 43, "oxygens_on_one_Si": 10, "O_O_bonds": 0}, "structure_from_the_learned_potentials": {"cell_angstrom": [10.5, 10.5, 29.0], "elements": "O Si Si O O Si Si O O Si O O O O O O Si Si O O O O O Si O O O O O Si O O Si Si Si O O O O O Si O Si O O Si O Si O O O O O O Si Si Si O Si O Si O O O O O Si Si Si O O O O O O O Hf O O Hf Hf O Hf O Hf O O Hf O O O Hf O O Hf O Hf O O Hf O O O O Hf O O O Hf Hf O O O Hf O Hf O Hf O O O Hf O Hf O Hf O O O Hf O O Hf O O Hf O Hf O O O Hf O O O Ti B O O O Ti O O O B B B O O O O O B B O", "tags": "011101101001001000001100111100000101100011010011010001100011010011011000122121121211212112122221111211222212211222212111211221121211122122112122111111111111111111111", "positions_angstrom": [[3.617, 1.126, 7.513], [0.063, 2.726, 10.954], [8.251, 1.38, 12.164], [8.206, 0.774, 10.616], [2.63, 7.328, 5.686], [4.81, 5.689, 12.427], [2.737, 1.617, 11.461], [6.095, 4.151, 5.923], [5.515, 6.328, 13.756], [1.507, 3.139, 6.309], [9.418, 0.23, 6.14], [1.897, 8.467, 10.006], [2.141, 4.634, 6.07], [0.182, 6.115, 6.132], [6.037, 2.782, 10.259], [10.441, 2.784, 5.977], [6.279, 2.517, 6.113], [1.749, 6.162, 6.462], [7.219, 9.412, 6.992], [8.988, 1.961, 8.063], [2.354, 0.079, 11.822], [10.167, 3.989, 10.012], [2.459, 2.173, 5.412], [8.832, 9.543, 7.093], [5.62, 4.287, 12.322], [4.234, 8.821, 10.96], [8.468, 5.761, 11.045], [2.03, 8.102, 12.453], [9.32, 8.074, 6.696], [2.61, 7.685, 8.782], [4.846, 8.746, 6.453], [6.202, 2.205, 7.712], [6.778, 5.261, 6.914], [5.434, 6.399, 15.404], [9.443, 6.507, 7.068], [0.091, 1.393, 10.012], [6.77, 1.924, 12.538], [1.699, 2.822, 7.904], [9.465, 6.393, 8.7], [7.808, 2.2, 5.662], [8.966, 10.206, 14.851], [5.538, 6.59, 11.216], [3.26, 8.761, 6.229], [8.606, 0.436, 13.44], [5.09, 1.649, 5.397], [9.194, 1.832, 6.438], [2.973, 1.478, 9.892], [2.65, 9.078, 11.293], [9.324, 9.931, 8.591], [0.59, 6.092, 11.045], [3.969, 6.852, 9.095], [2.619, 8.9, 7.707], [6.53, 4.688, 8.413], [9.411, 2.525, 12.093], [5.603, 2.758, 11.814], [3.077, 2.262, 8.54], [6.088, 8.315, 7.359], [6.265, 6.781, 6.869], [9.841, 5.611, 10.145], [1.532, 2.697, 11.693], [3.602, 1.123, 5.882], [4.13, 2.132, 12.1], [8.343, 5.433, 6.569], [1.749, 6.509, 8.07], [4.895, 7.931, 15.715], [6.883, 6.186, 16.003], [5.746, 3.326, 8.79], [9.221, 0.885, 9.309], [5.007, 7.652, 10.099], [5.972, 8.356, 8.992], [3.092, 10.142, 5.379], [4.138, 3.494, 8.64], [4.038, 8.335, 17.983], [0.258, 7.986, 21.597], [0.307, 9.737, 23.552], [1.364, 8.066, 17.938], [1.673, 9.735, 22.077], [9.473, 5.801, 16.259], [10.08, 0.458, 15.77], [6.922, 2.728, 22.096], [0.159, 7.71, 19.391], [5.51, 0.983, 21.607], [8.13, 6.375, 17.588], [3.715, 0.168, 19.265], [9.513, 4.479, 23.188], [4.322, 5.405, 15.991], [8.366, 9.733, 23.617], [0.552, 4.522, 19.397], [9.778, 6.733, 13.265], [8.033, 4.478, 21.809], [3.623, 0.973, 14.744], [6.922, 6.229, 22.095], [3.108, 9.733, 23.612], [8.367, 6.232, 23.617], [1.672, 2.734, 22.074], [4.559, 3.1, 18.815], [5.428, 7.705, 19.411], [8.185, 4.704, 13.84], [3.428, 9.7, 16.29], [6.925, 9.73, 22.091], [9.061, 8.299, 18.254], [2.018, 7.164, 14.521], [5.552, 2.728, 23.568], [5.506, 4.478, 21.609], [1.672, 6.235, 22.077], [2.788, 7.986, 21.793], [1.666, 4.544, 17.8], [8.036, 7.98, 21.804], [9.512, 7.981, 23.187], [3.546, 4.367, 17.465], [1.482, 6.248, 20.038], [5.507, 7.974, 21.609], [8.366, 2.728, 23.621], [9.514, 0.982, 23.186], [5.552, 6.227, 23.568], [5.368, 1.169, 19.438], [0.256, 4.484, 21.596], [5.906, 4.474, 19.54], [9.615, 5.93, 19.052], [7.8, 7.822, 13.341], [0.309, 2.734, 23.553], [0.191, 1.223, 19.486], [7.31, 4.454, 18.082], [4.255, 4.482, 23.189], [5.551, 9.731, 23.558], [1.286, 5.962, 12.957], [6.801, 6.309, 20.0], [2.79, 0.983, 21.791], [6.835, 2.646, 19.997], [4.255, 7.982, 23.189], [1.098, 9.803, 19.869], [6.419, 9.725, 19.776], [8.095, 2.553, 17.903], [2.786, 4.487, 21.793], [0.308, 6.232, 23.554], [7.651, 9.732, 17.885], [0.261, 0.988, 21.595], [4.256, 0.981, 23.188], [1.494, 2.691, 19.986], [9.653, 3.003, 19.09], [8.039, 0.981, 21.801], [2.365, 9.712, 18.202], [3.109, 2.734, 23.604], [3.109, 6.236, 23.609], [7.768, 9.933, 15.897], [9.512, 4.44, 15.101], [9.125, 7.855, 13.695], [6.64, 7.915, 17.901], [3.26, 9.258, 13.994], [3.235, 5.559, 12.416], [7.896, 6.06, 12.729], [8.948, 3.015, 16.204], [1.527, 1.7, 15.422], [3.486, 2.793, 16.254], [2.903, 1.889, 15.515], [4.188, 8.536, 16.642], [0.705, 1.007, 16.229], [9.725, 8.831, 14.41], [0.552, 4.517, 14.11], [8.961, 0.639, 18.613], [1.115, 0.771, 17.581], [6.545, 1.104, 17.802], [3.45, 10.165, 14.947], [2.435, 8.177, 13.79], [4.533, 5.804, 18.862]]}, "structure_after_r2SCAN": {"cell_angstrom": [10.5, 10.5, 29.0], "elements": "O Si Si O O Si Si O O Si O O O O O O Si Si O O O O O Si O O O O O Si O O Si Si Si O O O O O Si O Si O O Si O Si O O O O O O Si Si Si O Si O Si O O O O O Si Si Si O O O O O O O Hf O O Hf Hf O Hf O Hf O O Hf O O O Hf O O Hf O Hf O O Hf O O O O Hf O O O Hf Hf O O O Hf O Hf O Hf O O O Hf O Hf O Hf O O O Hf O O Hf O O Hf O Hf O O O Hf O O O Ti B O O O Ti O O O B B B O O O O O B B O", "tags": "011101101001001000001100111100000101100011010011010001100011010011011000122121121211212112122221111211222212211222212111211221121211122122112122111111111111111111111", "positions_angstrom": [[3.617, 1.126, 7.513], [0.088, 2.789, 10.889], [8.303, 1.459, 12.119], [8.237, 0.794, 10.606], [2.63, 7.328, 5.686], [5.037, 5.75, 12.396], [2.751, 1.663, 11.442], [6.095, 4.151, 5.923], [5.927, 6.438, 13.618], [1.507, 3.139, 6.309], [9.418, 0.23, 6.14], [1.917, 8.488, 10.01], [2.141, 4.634, 6.07], [0.182, 6.115, 6.132], [6.057, 2.804, 10.264], [10.441, 2.784, 5.977], [6.279, 2.517, 6.113], [1.749, 6.162, 6.462], [7.219, 9.412, 6.992], [8.988, 1.961, 8.063], [2.371, 0.128, 11.81], [10.23, 4.058, 9.948], [2.459, 2.173, 5.412], [8.832, 9.543, 7.093], [5.688, 4.279, 12.364], [4.253, 8.807, 10.971], [8.613, 5.881, 11.111], [2.055, 8.207, 12.475], [9.32, 8.074, 6.696], [2.61, 7.685, 8.782], [4.846, 8.746, 6.453], [6.202, 2.205, 7.712], [6.778, 5.261, 6.914], [5.829, 6.616, 15.269], [9.443, 6.507, 7.068], [0.108, 1.429, 9.987], [6.8, 1.91, 12.533], [1.699, 2.822, 7.904], [9.465, 6.393, 8.7], [7.808, 2.2, 5.662], [9.329, 10.405, 14.751], [5.655, 6.591, 11.119], [3.26, 8.761, 6.229], [8.817, 0.572, 13.374], [5.09, 1.649, 5.397], [9.194, 1.832, 6.438], [2.988, 1.47, 9.883], [2.677, 9.131, 11.275], [9.324, 9.931, 8.591], [0.72, 6.112, 11.02], [3.969, 6.852, 9.095], [2.619, 8.9, 7.707], [6.53, 4.688, 8.413], [9.391, 2.667, 11.988], [5.638, 2.768, 11.818], [3.077, 2.262, 8.54], [6.088, 8.315, 7.359], [6.265, 6.781, 6.869], [9.931, 5.668, 10.139], [1.548, 2.747, 11.65], [3.602, 1.123, 5.882], [4.143, 2.186, 12.077], [8.343, 5.433, 6.569], [1.749, 6.509, 8.07], [5.226, 8.126, 15.548], [7.287, 6.489, 15.861], [5.746, 3.326, 8.79], [9.238, 0.892, 9.297], [5.018, 7.653, 10.081], [5.972, 8.356, 8.992], [3.092, 10.142, 5.379], [4.138, 3.494, 8.64], [4.377, 8.518, 17.828], [0.626, 8.26, 21.464], [0.674, 10.012, 23.419], [1.712, 8.305, 17.818], [2.04, 10.01, 21.944], [9.843, 5.996, 16.196], [10.483, 0.718, 15.557], [7.289, 3.003, 21.962], [0.525, 7.961, 19.278], [5.878, 1.258, 21.474], [8.507, 6.624, 17.483], [4.122, 0.342, 19.127], [9.881, 4.754, 23.054], [4.746, 5.598, 15.854], [8.733, 10.007, 23.484], [0.952, 4.783, 19.246], [10.024, 6.854, 13.321], [8.4, 4.753, 21.676], [4.007, 1.092, 14.608], [7.289, 6.504, 21.962], [3.476, 10.008, 23.478], [8.735, 6.507, 23.484], [2.04, 3.009, 21.941], [4.929, 3.328, 18.69], [5.78, 7.964, 19.265], [8.416, 4.832, 13.85], [3.722, 9.854, 16.14], [7.292, 10.005, 21.958], [9.414, 8.539, 18.182], [2.272, 7.269, 14.536], [5.919, 3.003, 23.435], [5.874, 4.753, 21.476], [2.039, 6.51, 21.944], [3.155, 8.26, 21.66], [2.064, 4.747, 17.647], [8.404, 8.255, 21.671], [9.879, 8.256, 23.054], [3.94, 4.547, 17.294], [1.866, 6.506, 19.906], [5.875, 8.249, 21.475], [8.734, 3.003, 23.488], [9.881, 1.257, 23.053], [5.92, 6.502, 23.435], [5.725, 1.424, 19.314], [0.624, 4.758, 21.463], [6.268, 4.743, 19.407], [9.998, 6.179, 18.941], [8.112, 8.062, 13.297], [0.676, 3.009, 23.42], [0.584, 1.487, 19.345], [7.68, 4.716, 17.963], [4.622, 4.757, 23.056], [5.918, 10.006, 23.425], [1.491, 6.075, 12.913], [7.155, 6.577, 19.868], [3.158, 1.258, 21.658], [7.206, 2.912, 19.866], [4.622, 8.256, 23.056], [1.492, 10.065, 19.747], [6.808, 9.985, 19.679], [8.453, 2.797, 17.834], [3.153, 4.762, 21.66], [0.675, 6.507, 23.421], [8.023, 9.986, 17.817], [0.628, 1.263, 21.462], [4.624, 1.256, 23.055], [1.886, 2.956, 19.857], [10.05, 3.261, 18.964], [8.406, 1.256, 21.668], [2.728, 9.936, 18.064], [3.477, 3.008, 23.471], [3.477, 6.51, 23.476], [8.19, 10.141, 15.855], [9.806, 4.616, 15.042], [9.428, 8.045, 13.658], [6.984, 8.185, 17.777], [3.441, 9.382, 13.873], [3.458, 5.737, 12.471], [8.131, 6.243, 12.804], [9.308, 3.179, 16.136], [1.956, 1.932, 15.294], [3.953, 2.97, 16.079], [3.337, 2.061, 15.356], [4.502, 8.708, 16.486], [1.097, 1.246, 16.065], [10.088, 9.028, 14.315], [0.82, 4.596, 14.044], [9.337, 0.895, 18.536], [1.474, 0.992, 17.427], [6.912, 1.346, 17.699], [3.734, 10.295, 14.794], [2.594, 8.287, 13.776], [4.906, 6.034, 18.698]]}, "run_times": ["melt and quench of 2 cells with the learned potential PET-MAD, 64 runs (165 atoms): 2,406 to 5,073 s each on 4 vCPUs (AMD EPYC, Intel Xeon).", "r²SCAN relaxation, 128 runs (165 atoms): 118 to 1,093 s each on 16 vCPUs (AMD EPYC, Intel Xeon).", "HSE06 single point, 4 runs (165 atoms): 463 to 652 s each on 16 vCPUs (AMD EPYC, Intel Xeon)."]}